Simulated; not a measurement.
{"formula": "ScSbSe", "space_group": "P4/nmm", "property": "dilute substitutional solute", "of": {"solute": "Al"}, "method": {"name": "r²SCAN supercell, relaxed in a fixed cell and corrected for its strain", "program": "dft", "known_error": "In pure non-magnetic metals, plain r²SCAN missed 22 measured heats of solution by 0.13 eV on average and up to 0.5, 32 changes of volume by 0.6 Å³ and up to 3.8, with transition metals' the worst, and 18 bindings with a vacancy by 0.07 eV and up to 0.2, and all three heats at saturation were 0.3 to 0.7 eV too high; no compound was checked."}, "notes": ["One atom of Al took the place of one of Sb or Sc or Se in a supercell of 48 atoms that repeats every 10.9 Å, and the atoms were relaxed in the fixed cell. Each of three unlike sites was calculated.", "The values leave out spin–orbit coupling."], "structure": {"origin_choice": 2, "cell": {"a": 3.855, "c": 9.831}, "sites": [["Sc", "2c", 0.25, 0.25, 0.1325], ["Sb", "2c", 0.25, 0.25, 0.4415], ["Se", "2c", 0.25, 0.25, 0.8557]], "relaxed_in": "r²SCAN", "starting_structure": "a calculated one from the Alexandria database"}, "values": {"replaces": "Sb", "heat_of_solution_from_its_element_eV": 0.62, "chemical_potential_of_the_replaced_atom_for_that_heat_from_its_element_eV": 0.0, "heat_of_solution_at_saturation_eV": 1.16, "change_of_volume_Å3_per_solute_atom": -5.3}, "ground_state": {"method": "r²SCAN", "program": "dft", "energy_above_hull_meV_per_atom": 103, "magnetic_order": "none"}, "notes_on_the_results": {"notes": ["Its heat of solution on Sb is 0.62 eV, counted from fcc Al (space group Fm-3m). By these energies the host lies above a mixture of other phases, and so can't grow in equilibrium. The conditions that those would set stand in for its growth, with a chemical potential, counted from the element at 0 K, of 0.00 eV for Sb. The heat would be 0.92 eV on Sc and 2.00 eV on Se. At saturation the heat on Sb is 1.16 eV, with chemical potentials, counted from the elements at 0 K, of −0.54 eV for Al and 0.00 eV for Sb, in equilibrium with elemental Sb and solid AlSb from the Materials Project. The higher the heat at saturation, the less dissolves. The host lies 103 meV per atom above its competing phases of other formulas, and is taken as level with them for the chemical potentials, which is a convention: setting them by the host and some of those phases could move a heat by many times that much.", "With the Al on Sb, relaxing moves the nearest atoms: 4 Sb by 0.13 Å inwards; 1 Sc by 0.01 Å inwards. The Al ends 0.10 Å off the site, and as nearest neighbours has 4 Sb at 2.87 Å and 1 Sc at 2.93 Å. By the cell's stress and the host's bulk modulus, each atom of Al would shrink the crystal by 5.3 Å³, or 22% of a mean atom's volume. This state has no moments, and no run started with one on the solute.", "On Sc the Al would change the volume by +0.7 Å³, and has 5 Se at 2.63 to 2.69 Å and 1 Sb at 2.83 Å. On Se it would change the volume by +0.1 Å³, and has 5 Sc at 2.79 to 2.90 Å.", "No site between the atoms was calculated. Each cell was relaxed again after the Al had been pushed 0.3 Å off its place, so that no symmetry could hold it. That gained no more than 0.02 eV. A lower form may still have been missed. Zero-point motion and the entropy of vibrations are left out."]}, "run_times": {"this_property": ["Choice of a supercell: 2 s on 16 vCPUs (AMD EPYC).", "r²SCAN single point, 3 runs (6 atoms, 1,176 k-points): 16 s each on 4 vCPUs (Intel Xeon), summing to 48 s.", "r²SCAN single point, 6 runs (48 atoms): from 47 s (16 k-points, spin-polarised) to 1.9 min (147 k-points) on 16 vCPUs (Intel Xeon), summing to 8.0 min.", "r²SCAN relaxation in a fixed cell, 9 runs (48 atoms, 16 k-points): from 12 s (4 steps) to 2.5 min (7 steps) on 16 vCPUs, summing to 7.2 min.", "Together these used 4.1 vCPU-hours.", "Its runs, timed or not, include those on the perfect crystal, but not any shared ones behind its elements' energies and its competing phases."]}}